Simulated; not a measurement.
{"formula": "Y2NiSb4", "space_group": "P-4m2", "property": "Mössbauer parameters", "of": {"nucleus": "121Sb"}, "method": {"name": "r²SCAN+rVV10", "program": "dft", "known_error": "In our tests its isomer shifts missed 16 measured ones by 0.5 mm/s on average, and its quadrupole couplings missed 83 measured ones of various elements, three of them Sb's, by 10% in the median."}, "notes": ["The parameters are for atoms at rest. Velocities are for the γ ray of 37.13 keV. The coupling is eQVzz, for the ground level's tabulated quadrupole moment Q of −543 mb (Stone, IAEA, INDC(NDS)-0833, 2021). A site's number counts its element's sites in the structure's order.", "The isomer shift is against InSb, from the density at the nucleus by a straight line that is fitted to the measured shifts of 16 sites. In our tests that line put InSb itself at +0.47 mm/s, and not at zero. How well it ranks similar crystals hasn't been tested.", "Spin–orbit coupling is left out, which can move the gradients at and beside Sb. In our tests it moved some heavy elements' by next to nothing, and Bi's in Bi₂Se₃ by over half."], "structure": {"cell": {"a": 4.294, "c": 9.349}, "sites": [["Y", "2g", 0, 0.5, 0.2347], ["Ni", "1a", 0, 0, 0], ["Sb", "1c", 0.5, 0.5, 0.5], ["Sb", "1d", 0, 0, 0.5], ["Sb", "2g", 0, 0.5, 0.8715]], "relaxed_in": "r²SCAN+rVV10", "starting_structure": "a calculated one, made by putting other elements into a structure from the Materials Project or the Crystallography Open Database and relaxing it with the learned potential PET-OMat"}, "values": {"sites": {"Sb1": {"isomer_shift_mm_per_s": -0.96, "quadrupole_coupling_mm_per_s": 15.14, "Vzz_1e21_V_per_m2": -34.5, "asymmetry": 0, "Vzz_axis": "along c"}, "Sb2": {"isomer_shift_mm_per_s": -1.29, "quadrupole_coupling_mm_per_s": 16.25, "Vzz_1e21_V_per_m2": -37.1, "asymmetry": 0, "Vzz_axis": "along c"}, "Sb3": {"isomer_shift_mm_per_s": 1.07, "quadrupole_coupling_mm_per_s": -4.16, "Vzz_1e21_V_per_m2": 9.49, "asymmetry": 0.48, "Vzz_axis": "along c"}}, "mean_isomer_shift_mm_per_s": -0.03}, "ground_state": {"method": "r²SCAN+rVV10", "program": "dft", "energy_above_hull_meV_per_atom": 33, "magnetic_order": "none"}, "notes_on_the_results": {"notes": ["By Löwdin's projections, Sb1's valence shell holds 1.65 s and 3.44 p electrons, of which the p orbital along the axis of Vzz holds 1.40 electrons, and the two across it 1.02 each on average; Sb2's valence shell holds 1.67 s and 3.40 p electrons, of which the p orbital along the axis of Vzz holds 1.40 electrons, and the two across it 1.00 each on average; Sb3's valence shell holds 1.58 s and 3.74 p electrons, of which the p orbital along the axis of Vzz holds 1.19 electrons, and the two across it 1.27 each on average. These counts move charge from anions to cations, so they compare only between sites with like neighbours, and to about 0.03 electron. In our tests such counts followed large changes of a gradient, but not always those of about 10%. In a few test crystals an s electron was worth about −19 mm/s of shift, and a p electron +1."]}, "run_times": {"this_property": ["r²SCAN+rVV10 single point with electric field gradients, 2 runs (7 atoms): 14 s (1,152 k-points) and 24 s (2,352 k-points) on 16 vCPUs (AMD EPYC).", "r²SCAN+rVV10 single point (7 atoms, 512 k-points): 34 s on 4 vCPUs (AMD EPYC).", "Together these used 12 vCPU-minutes."]}}